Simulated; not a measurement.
{"formula": "Cu2O2F", "space_group": "I4/mmm", "property": "magnetic ground state among collinear orders", "method": {"name": "r²SCAN", "program": "dft", "known_error": "On oxides and halides that come out as metals without a U in our tests, it told rightly whether a magnet has a net moment or is an antiferromagnet in 25 of 44, and gave moments to 32 of 38 that have no magnetic order. Its competing phases and elements may have used any of our builds. Put on one zero, their energies agreed within 0.13 meV per atom in nine of ten, but about one magnetic run in fifty ended in another state."}, "notes": ["The moments are spins alone, and a site's is that within a sphere whose radius is about 0.4 of its atom's shortest bond.", "Without a U, r²SCAN can turn an insulating oxide or halide with moments into a metal.", "r²SCAN can give a metal moments that are too large, or that the real one lacks, and can choose the wrong order."], "caution": "Some of these results are doubtful; see the notes after them.", "structure": {"cell": {"a": 3.751, "c": 9.649}, "sites": [["Cu", "4e", 0, 0, 0.1992], ["O", "4d", 0, 0.5, 0.25], ["F", "2a", 0, 0, 0]], "relaxed_in": "r²SCAN", "starting_structure": "a calculated one from the Alexandria database"}, "values": {"magnetic_order": "antiferromagnetic", "kind_of_order_is_decided_in_this_method": true, "net_moment_μB_per_formula_unit": 0.0, "site_moments_μB": {"Cu": [0.71, -0.71], "F": [0.13, -0.13]}, "list_of_orders": [{"order": "the ground state's order (spins opposed in half of the Cu–Cu pairs at 2.83 Å, all at 3.74 Å, none at 3.86 Å and none at 5.90 Å)", "energy_meV_per_magnetic_atom": -30}, {"order": "spins opposed in half of the Cu–Cu pairs at 2.83 Å, all at 3.74 Å, none at 3.86 Å and all at 5.90 Å", "energy_meV_per_magnetic_atom": -27}, {"order": "spins opposed in half of the Cu–Cu pairs at 2.83 Å, half at 3.74 Å, none at 3.86 Å and all at 5.90 Å", "energy_meV_per_magnetic_atom": -3.1}, {"order": "parallel spins", "energy_meV_per_magnetic_atom": 0}, {"order": "spins opposed in half of the Cu–Cu pairs at 2.83 Å, all at 3.74 Å, all at 3.86 Å and none at 5.90 Å (0.5 μB on Cu)", "energy_meV_per_magnetic_atom": 11.8}]}, "ground_state": {"method": "r²SCAN", "program": "dft", "energy_above_hull_meV_per_atom": 162}, "notes_on_the_results": {"notes": ["By their coarse meshes of k-points, the list's energies can be several meV off.", "Spins are opposed in half of the Cu–Cu pairs at 2.83 Å and in all at 3.75 Å. The spins form alternating (110) layers, 2.7 Å apart. The pairs that O or F bridges at over 140° are Cu–O–Cu at 3.75 Å (151°), all opposed; and Cu–F–Cu at 3.84 Å (180°), all parallel.", "This is the lowest state found from 11 collinear starts. The list's distances and energies, per Cu, are from rougher runs with fewer k-points, on the structure relaxed from parallel spins. With the two compared states relaxed and with the full k-points, this state lies 33 meV per Cu below parallel spins. The list leaves out further states, from +8.6 up.", "In its magnetic order, a distortion strains the crystal by up to 0.3%, which is averaged out in the structure that is given."]}}